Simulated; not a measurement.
{"formula": "Ni3Co3S8", "space_group": "R-3m", "property": "relaxed structure and formation energy", "method": {"name": "r²SCAN", "program": "dft", "known_error": "On magnetic metals in our tests, it missed measured formation enthalpies by 0.08 eV per atom and volumes by 2% on average. Its competing phases and elements may have used any of our builds. Put on one zero, their energies agreed within 0.13 meV per atom in nine of ten, but about one magnetic run in fifty ended in another state."}, "notes": ["A learned potential took the relaxation's first steps, and DFT finished it. No distortion of lower symmetry was looked for, except any that an order of spins or orbitals brings, so the crystal may be unstable against one.", "The hull is built from a list of measured and predicted phases of these elements, in the same method. Most of those were relaxed by a learned potential and then loosely by DFT, which in a few left the potential's cell as it was.", "In our tests the cohesive energies of 22 transition metals missed by 0.4 eV per atom on average, and a compound carries its elements' errors in proportion.", "The states at the Fermi level are averaged over about 0.1 eV.", "A label such as Co1 counts that element's sites, in the structure's order.", "The relaxed crystal is itself among the listed phases, one from the Materials Project.", "Without a U, r²SCAN can turn an insulating sulfide or selenide with moments into a metal, as r²SCAN did GaV₄S₈ in our tests, though most such metals had no gap in HSE06 either.", "r²SCAN can give a metal moments that are too large, or that the real one lacks, and can choose the wrong order."], "structure": {"cell": {"a": 6.699, "c": 16.427}, "sites": [["Ni", "9d", 0.5, 0, 0.5], ["Co", "3a", 0, 0, 0], ["Co", "6c", 0, 0, 0.3732], ["S", "6c", 0, 0, 0.2418], ["S", "18h", 0.1536, 0.8464, 0.0847]], "relaxed_in": "r²SCAN", "before_relaxation": {"source": "a calculated one from the Materials Project", "space_group": "R-3m", "cell": {"a": 6.622, "c": 16.169}, "sites": [["Ni", "9d", 0.5, 0, 0.5], ["Co", "3a", 0, 0, 0], ["Co", "6c", 0, 0, 0.3753], ["S", "6c", 0, 0, 0.2442], ["S", "18h", 0.1569, 0.8431, 0.0841]]}}, "values": {"formation_energy_eV_per_atom": -0.494, "energy_above_hull_meV_per_atom": 41, "cohesive_energy_eV_per_atom": 4.19, "band_gap_eV": 0.0, "states_at_fermi_level_per_eV_per_atom": 0.38, "unenhanced_sommerfeld_coefficient_mJ_per_K2_per_mol_of_atoms": 0.88, "density_g_per_cm3": 4.76, "volume_Å3_per_atom": 15.2, "magnetic_order": "ferrimagnetic", "kind_of_order_is_decided_in_this_method": true, "net_moment_μB_per_formula_unit": 2.42, "dimensions_of_bonding": 3, "is_polar": false, "nearest_neighbours_Å": {"Co–S": 2.16, "Ni–S": 2.29}, "neighbours": {"Ni": "6 S (2 at 2.29 and 4 at 2.30 Å) [NiS₆ octahedron, angles 84 to 96°]", "Co1": "6 S at 2.26 Å [CoS₆ octahedron, angles 86 to 94°]", "Co2": "4 S (1 at 2.16 and 3 at 2.21 Å) [CoS₄ tetrahedron]", "S1": "1 Co at 2.16 Å and 3 Ni at 2.29 Å", "S2": "2 Co at 2.21 and 2.26 Å and 2 Ni at 2.30 Å"}, "shortest_distances_of_other_pairs_Å": {"Ni–Ni": 3.35, "Ni–Co": 3.35, "Co–Co": 3.92}, "lowest_mixture_of_other_formulas": [{"formula": "NiCo2S4", "space_group": "Fd-3m", "share_of_atoms": 0.5, "formation_energy_eV_per_atom": -0.539, "structure_is_from": "the Materials Project"}, {"formula": "Ni2CoS4", "space_group": "Imma", "share_of_atoms": 0.5, "formation_energy_eV_per_atom": -0.526, "structure_is_from": "the Materials Project"}], "energy_above_that_mixture_meV_per_atom": 38}, "notes_on_the_results": {"notes": ["Through its 6 S, Ni shares edges with 4 Ni and 2 Co, and corners with 6 Co. Through its 6 S, Co1 shares edges with 6 Ni, and corners with 6 Co (Co–S–Co 123°). Through its 4 S, Co2 shares corners with 9 Ni and 3 Co (Co–S–Co 123°).", "The formation energy is relative to ferromagnetic fcc Ni, ferromagnetic fcc Co (lower in r²SCAN than its usual form) and orthorhombic S₈.", "The crystal lies 41 meV per atom above another structure of this formula, one from Alexandria in space group R-3m too but with its atoms arranged differently. That structure has a formation energy of −0.536 eV per atom and 14.5 Å³ per atom, and is listed with 14 atoms in its primitive cell. On its own mesh of k-points, that structure's gap is zero in r²SCAN."]}, "run_times": {"relaxation_and_ground_state": ["The learned potential PET-OMat, first guess at the structure, which DFT may not use (14 atoms): 10 s on 4 vCPUs (Intel Xeon).", "r²SCAN single point (14 atoms, 4×4×4 k-mesh, spin-polarised): 25 s on 4 vCPUs (AMD EPYC).", "r²SCAN relaxation, 4 runs: from 10 s (14 atoms, 6×6×6 k-mesh, 6 steps) to 83 s (56 atoms, 64 k-points, spin-polarised, 6 steps) on 16 vCPUs, summing to 2.5 min.", "r²SCAN single point, 16 runs (14 atoms, light settings): from 8 s to 68 s (both of those: 4×4×4 k-mesh, spin-polarised) on 4 vCPUs, summing to 5.3 min.", "r²SCAN single point, 12 runs (spin-polarised): from 10 s (14 atoms, 196 k-points, light settings) to 67 s (56 atoms, 128 k-points) on 16 vCPUs (AMD EPYC), summing to 5.1 min.", "r²SCAN single point with band energies, 2 runs (14 atoms, 8×8×8 k-mesh, spin-polarised): 21 s (bands at 33 k-points) and 23 s (bands at 111 k-points) on 16 vCPUs (AMD EPYC).", "Together these used 2.6 vCPU-hours."]}}